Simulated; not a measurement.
{"material": "amorphous Zr₀.₈Y₀.₂O₁.₉ on 4H-SiC", "family": "amorphous insulators on GaN and silicon carbide", "design": {"channel": "4H-SiC", "host": "Zr", "guest": "Y", "share": 0.2, "nitrogen": 0}, "what": "one cell of amorphous Zr₀.₈Y₀.₂O₁.₉", "formula": "Y6Zr24O57", "method": "Quenched from the melt with the learned potential PET-MAD, which also gave the vibrations, and relaxed with its cell in r²SCAN (our DFT code). The gap with vibrations is from one snapshot, so its difference from the gap at rest is noisy. A gap is at Γ. It passes over one filled level for every 20 anions, and up to as many empty ones that are spread over fewer than ten atoms. The optical permittivity is from r²SCAN in VASP.", "check_against_measurements": {"summary": "Barriers for holes were compared with 18 photoemission values from three groups, mostly of simple oxides on GaN. A change of insulator within one group's values was 0.63 eV off, against 1.03 eV for predicting no change, but among the metal oxides alone it was hardly better than predicting no change. Barriers for electrons failed the same check (1.6 eV off, no better than no change), and oxynitrides, the interface's own dipole and the other properties are unchecked.", "properties": {"barrier for holes": {"bar": "missed, with an error in a change of 0.63 eV, where 0.5 was allowed and predicting no change gives 1.03", "least_change_taken_as_resolved": "0.65 eV"}}, "failed": {"barrier for electrons": "an error in a change of 1.63 eV, against a bar of 0.50 and 1.60 for predicting no change"}}, "known_limit": "Against 12 measured cases on GaN and SiC, ten of this method's conduction edges were within about 0.8 eV, as often high as low. MgO's was about 3 eV too low, and that of an oxide of Al and Ti 1.5 eV too high. So a change in the barrier for electrons between insulators was no better than predicting none.", "caveats": ["By our own rule, a cell is partly crystallised if its cations' strongest Bragg peak is over half a perfect crystal's. Glassy ones have 0.15 to 0.4 of it, and some lie between.", "The hybrid's gaps of these glasses can miss those of real films by about 2 eV either way. Silica's is 9.9 eV against a measured 8.9 (Afanas'ev and Stesmans, 2000), and MgO's barriers on GaN are 2.3 eV for holes and 0.1 for electrons, against a measured 1.2 and 2.8 (Supardan and colleagues, 2019)."], "quench_ps": 14.1, "partly_crystallised": false, "density_g_cm3": 5.282, "optical_permittivity_zz": 4.388, "gap_ev": {"r2scan": 4.427, "hse06": 5.527, "dielectric_dependent_pbe0": 6.082, "dielectric_dependent_pbe0_with_vibrations": 5.851}, "cations": {"Y": {"anions_around": 7.5, "median_bond_angstrom": 2.334}, "Zr": {"anions_around": 6.542, "median_bond_angstrom": 2.119}}, "largest_force_left_ev_angstrom": 0.035, "structure_from_learned_potential": {"lattice_angstrom": [[10.476, 0.0, 0.0], [0.0, 10.476, 0.0], [0.0, 0.0, 10.476]], "sites_fractional": [["O", 0.1001, 0.5042, 0.4442], ["O", 0.9412, 0.7358, 0.1809], ["Zr", 0.1211, 0.1205, 0.8166], ["Y", 0.7466, 0.6689, 0.2851], ["O", 0.3692, 0.5653, 0.5172], ["Zr", 0.1053, 0.1194, 0.2962], ["Zr", 0.4784, 0.6389, 0.9332], ["O", 0.3383, 0.7314, 0.2979], ["O", 0.6775, 0.2812, 0.8763], ["O", 0.1224, 0.5204, 0.9563], ["O", 0.0873, 0.2976, 0.1999], ["O", 0.336, 0.4039, 0.2619], ["O", 0.1522, 0.536, 0.6928], ["O", 0.5175, 0.0397, 0.196], ["O", 0.3008, 0.7522, 0.8513], ["Y", 0.2541, 0.3935, 0.5405], ["O", 0.4331, 0.9714, 0.4352], ["O", 0.0742, 0.9645, 0.9267], ["Zr", 0.5572, 0.6044, 0.5733], ["Zr", 0.9826, 0.4291, 0.3116], ["Zr", 0.4463, 0.2242, 0.2254], ["Y", 0.1185, 0.7355, 0.3112], ["O", 0.6949, 0.0718, 0.447], ["Zr", 0.0427, 0.4033, 0.8244], ["O", 0.7451, 0.8808, 0.1804], ["O", 0.6066, 0.4181, 0.6125], ["O", 0.1834, 0.9483, 0.3784], ["O", 0.946, 0.0335, 0.2074], ["Zr", 0.2318, 0.4032, 0.0817], ["Zr", 0.9482, 0.2161, 0.5707], ["O", 0.4363, 0.574, 0.7536], ["Zr", 0.9843, 0.6097, 0.5745], ["O", 0.1611, 0.8582, 0.1347], ["O", 0.4954, 0.0736, 0.66], ["Zr", 0.8153, 0.9588, 0.352], ["Zr", 0.7848, 0.7893, 0.8005], ["Zr", 0.7784, 0.1153, 0.8194], ["O", 0.1046, 0.5474, 0.1929], ["Zr", 0.948, 0.8981, 0.0669], ["O", 0.5911, 0.597, 0.1411], ["O", 0.4407, 0.2374, 0.4269], ["O", 0.9127, 0.4526, 0.6708], ["O", 0.15, 0.7424, 0.5422], ["Zr", 0.6072, 0.9347, 0.0471], ["Zr", 0.2577, 0.8924, 0.969], ["O", 0.6178, 0.7798, 0.9188], ["O", 0.5875, 0.5623, 0.3868], ["O", 0.4232, 0.8525, 0.0722], ["O", 0.3561, 0.5615, 0.0664], ["O", 0.8473, 0.4916, 0.1767], ["Y", 0.449, 0.2055, 0.8483], ["O", 0.0926, 0.2766, 0.6797], ["Zr", 0.2942, 0.6814, 0.6676], ["Zr", 0.5865, 0.9339, 0.5586], ["O", 0.9414, 0.214, 0.8732], ["O", 0.873, 0.5716, 0.4217], ["O", 0.688, 0.8172, 0.4312], ["O", 0.1651, 0.2165, 0.4525], ["O", 0.4123, 0.2988, 0.0451], ["O", 0.1992, 0.0078, 0.6545], ["O", 0.594, 0.0686, 0.9202], ["Zr", 0.357, 0.9267, 0.2646], ["O", 0.8752, 0.2987, 0.4084], ["O", 0.2783, 0.1038, 0.2092], ["O", 0.8739, 0.466, 0.9207], ["O", 0.7241, 0.9441, 0.7039], ["Zr", 0.0451, 0.9161, 0.567], ["Y", 0.6532, 0.2812, 0.4547], ["Y", 0.6864, 0.4062, 0.0656], ["O", 0.9459, 0.8255, 0.4176], ["O", 0.3363, 0.2567, 0.6776], ["O", 0.1786, 0.2878, 0.92], ["O", 0.9661, 0.0621, 0.4504], ["O", 0.7737, 0.2359, 0.6523], ["O", 0.9449, 0.777, 0.6754], ["O", 0.6159, 0.51, 0.9021], ["Zr", 0.9677, 0.5888, 0.0493], ["Zr", 0.4333, 0.5707, 0.2587], ["O", 0.9593, 0.053, 0.6942], ["Zr", 0.7326, 0.4304, 0.758], ["O", 0.621, 0.304, 0.239], ["Zr", 0.3396, 0.1079, 0.5513], ["O", 0.4733, 0.7805, 0.6144], ["O", 0.8082, 0.9593, 0.9437], ["O", 0.718, 0.6355, 0.697], ["O", 0.3023, 0.0599, 0.8933], ["O", 0.9172, 0.7377, 0.9369]]}, "structure_after_r2scan": {"lattice_angstrom": [[10.361, -0.232, 0.162], [-0.232, 10.627, -0.102], [0.162, -0.102, 10.387]], "sites_fractional": [["O", 0.0723, 0.428, 0.4788], ["O", 0.94, 0.7394, 0.1754], ["Zr", 0.1377, 0.1292, 0.8078], ["Y", 0.7537, 0.6752, 0.2927], ["O", 0.365, 0.5638, 0.5033], ["Zr", 0.1102, 0.1189, 0.2943], ["Zr", 0.4655, 0.6407, 0.927], ["O", 0.3347, 0.7346, 0.2938], ["O", 0.6796, 0.2807, 0.8833], ["O", 0.1203, 0.5169, 0.9637], ["O", 0.093, 0.2965, 0.2114], ["O", 0.34, 0.4039, 0.2657], ["O", 0.1502, 0.5462, 0.6955], ["O", 0.5226, 0.0408, 0.1919], ["O", 0.3, 0.7562, 0.8432], ["Y", 0.2605, 0.3801, 0.5532], ["O", 0.4323, 0.9603, 0.4346], ["O", 0.0789, 0.9712, 0.9206], ["Zr", 0.5548, 0.5933, 0.587], ["Zr", 0.9786, 0.428, 0.3112], ["Zr", 0.4473, 0.2267, 0.2241], ["Y", 0.1071, 0.7424, 0.3087], ["O", 0.6897, 0.0728, 0.4428], ["Zr", 0.0344, 0.3945, 0.8383], ["O", 0.7497, 0.8841, 0.1684], ["O", 0.5915, 0.4071, 0.6274], ["O", 0.1825, 0.9523, 0.384], ["O", 0.954, 0.0388, 0.197], ["Zr", 0.2351, 0.4053, 0.0871], ["Zr", 0.9563, 0.2402, 0.5598], ["O", 0.4176, 0.569, 0.7465], ["Zr", 0.9919, 0.6021, 0.5886], ["O", 0.1608, 0.8626, 0.1301], ["O", 0.5056, 0.0865, 0.6455], ["Zr", 0.813, 0.9714, 0.3414], ["Zr", 0.787, 0.7915, 0.7969], ["Zr", 0.785, 0.1157, 0.8135], ["O", 0.1045, 0.5489, 0.2025], ["Zr", 0.9484, 0.899, 0.0588], ["O", 0.593, 0.6021, 0.159], ["O", 0.4323, 0.2363, 0.4289], ["O", 0.9099, 0.4471, 0.6819], ["O", 0.1449, 0.7338, 0.5291], ["Zr", 0.6101, 0.9353, 0.0403], ["Zr", 0.2582, 0.8991, 0.9608], ["O", 0.6152, 0.7756, 0.9134], ["O", 0.5972, 0.5603, 0.4012], ["O", 0.4213, 0.8539, 0.0644], ["O", 0.3581, 0.5622, 0.0718], ["O", 0.8424, 0.4948, 0.1818], ["Y", 0.4622, 0.2048, 0.844], ["O", 0.0957, 0.2874, 0.6874], ["Zr", 0.2898, 0.6886, 0.656], ["Zr", 0.5878, 0.9338, 0.5574], ["O", 0.9438, 0.216, 0.8813], ["O", 0.9213, 0.5978, 0.4099], ["O", 0.6854, 0.8275, 0.4207], ["O", 0.1761, 0.199, 0.4638], ["O", 0.4233, 0.3024, 0.0471], ["O", 0.2033, 0.9889, 0.6562], ["O", 0.5992, 0.062, 0.9082], ["Zr", 0.3592, 0.9247, 0.258], ["O", 0.8549, 0.3064, 0.4071], ["O", 0.2833, 0.0981, 0.2044], ["O", 0.8638, 0.4678, 0.9281], ["O", 0.7296, 0.9408, 0.6963], ["Zr", 0.0377, 0.9263, 0.5601], ["Y", 0.645, 0.2699, 0.466], ["Y", 0.6717, 0.416, 0.0716], ["O", 0.9384, 0.8473, 0.4066], ["O", 0.3177, 0.2292, 0.6923], ["O", 0.1813, 0.2912, 0.9284], ["O", 0.9604, 0.079, 0.444], ["O", 0.7773, 0.235, 0.6531], ["O", 0.9461, 0.7799, 0.6684], ["O", 0.5975, 0.5084, 0.901], ["Zr", 0.9653, 0.5916, 0.0507], ["Zr", 0.4324, 0.5754, 0.2793], ["O", 0.9684, 0.0677, 0.6873], ["Zr", 0.7266, 0.4268, 0.7648], ["O", 0.6232, 0.302, 0.2438], ["Zr", 0.3356, 0.0946, 0.5432], ["O", 0.4805, 0.7732, 0.6162], ["O", 0.8118, 0.9564, 0.9328], ["O", 0.7237, 0.6284, 0.6933], ["O", 0.3108, 0.0656, 0.8937], ["O", 0.9164, 0.7345, 0.9319]]}, "run_times": ["r²SCAN and HSE06 on the channel's crystal in our DFT code (8 atoms): 8 s on 16 vCPUs (Intel Xeon).", "melt, quench and vibrations of the glass with PET-MAD, 6 runs (87 atoms): 726 to 2,023 s each on 4 vCPUs (AMD EPYC, Intel Xeon).", "r²SCAN relaxation of the glass in our DFT code, 6 runs (87 atoms): 100 to 357 s each on 16 vCPUs (AMD EPYC, Intel Xeon).", "levels of the glass in our DFT code, once with HSE06 and twice with dielectric-dependent PBE0, 6 runs (87 atoms): 132 to 382 s each on 16 vCPUs (AMD EPYC).", "melt and quench of the insulator on the channel with PET-MAD, 10 runs (267 atoms): 751 to 1,616 s each on 16 vCPUs (AMD EPYC, Intel Xeon).", "r²SCAN relaxation of the stack in our DFT code, 10 runs (363 atoms): 174 to 287 s each on 16 vCPUs (AMD EPYC, Intel Xeon)."]}